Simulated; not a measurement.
{"formula": "VCoNiAl", "space_group": "F-43m", "property": "magnetic ground state among collinear orders", "method": {"name": "r²SCAN", "program": "dft", "known_error": "On metals of V to Ni other than oxides and halides in our tests, it told rightly whether a magnet has a net moment or is an antiferromagnet in 82 of 96, made strong magnets' net moments 14% too large on average, and gave moments to 13 of 22 that have no magnetic order. Its competing phases and elements may have used any of our builds. Put on one zero, their energies agreed within 0.13 meV per atom in nine of ten, but about one magnetic run in fifty ended in another state."}, "notes": ["The moments are spins alone, and a site's is that within a sphere whose radius is about 0.4 of its atom's shortest bond.", "The polarisation is averaged over about 0.1 eV.", "r²SCAN puts the magnetic metals Cr, Fe and Co too low in energy beside many of their compounds, so one that has been made can seem unstable, most of all where that element is among its competing phases.", "In our tests r²SCAN made most magnetic metals' net moments too large, a few by over half. A weak moment can be several times too large, and even a large one may not be real."], "caution": "Some of these results are doubtful; see the notes after them.", "values": {"magnetic_order": "ferromagnetic", "kind_of_order_is_decided_in_this_method": true, "net_moment_μB_per_formula_unit": 3.0, "magnetisation_T": 0.73, "site_moments_μB": {"V": 1.03, "Co": 1.33, "Ni": 0.67}, "spin_polarisation_at_fermi_level_percent": 96, "whole_band_gap_of_the_insulating_spin_eV": 0.91, "list_of_orders": [{"order": "parallel spins", "energy_meV_per_magnetic_atom": 0}, {"order": "spins opposed in 1/4 of the Co–V pairs at 2.50 Å (0.2 μB on V and 0.1 μB on Ni)", "energy_meV_per_magnetic_atom": 28}, {"order": "spins opposed in 2/3 of the Co–Ni pairs at 2.88 Å (no moment on V and 0.3 μB on Ni)", "energy_meV_per_magnetic_atom": 31}]}, "structure": {"cell": {"a": 5.765}, "sites": [["V", "4a", 0, 0, 0], ["Co", "4c", 0.25, 0.25, 0.25], ["Ni", "4d", 0.75, 0.75, 0.75], ["Al", "4b", 0.5, 0.5, 0.5]], "relaxed_in": "r²SCAN", "starting_structure": "a calculated one from the Alexandria database"}, "ground_state": {"method": "r²SCAN", "program": "dft", "energy_above_hull_meV_per_atom": 33}, "notes_on_the_results": {"notes": ["By their coarse meshes of k-points, the list's energies can be several meV off.", "This is the lowest state found from 11 collinear starts. The list's distances and energies, per V or Co or Ni atom, are from rougher runs with fewer k-points, on the structure relaxed from parallel spins. With the two compared states relaxed and with the full k-points, the best other state (spins opposed in 2/3 of the Co–Ni pairs at 2.88 Å) lies 24 meV per V or Co or Ni atom higher. The list leaves out the state without moments, which lies at +123.", "It is a half-metal, with its gap in the minority spin."]}}